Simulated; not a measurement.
{"formula": "Zn3Mn2Si4O14", "space_group": "C2/c", "property": "relaxed structure and formation energy", "method": {"name": "r²SCAN+U (U = 1.7 eV on Mn)", "program": "dft", "known_error": "On oxides and halides with a U in our tests, it missed measured formation enthalpies by 0.03 eV per atom and volumes by 1% on average. Its competing phases and elements may have used any of our builds. Put on one zero, their energies agreed within 0.13 meV per atom in nine of ten, but about one magnetic run in fifty ended in another state."}, "notes": ["A learned potential took the relaxation's first steps, and DFT finished it. No distortion of lower symmetry was looked for, except any that an order of spins or orbitals brings, so the crystal may be unstable against one.", "The hull is built from a list of measured and predicted phases of these elements, in the same method. Most of those were relaxed by a learned potential and then loosely by DFT, which in a few left the potential's cell as it was.", "The energies of the metals with a U, and of O₂, F₂ and Cl₂, each have a shift that is fitted to measured formation enthalpies.", "A label such as Zn1 counts that element's sites, in the structure's order.", "The formation energy is relative to hcp Zn, Mn's fitted energy, diamond Si and O₂'s fitted energy.", "In our tests on oxides, the gap in r²SCAN with a U missed measured ones by 0.5 eV on average, and was about as often too wide as too narrow.", "r²SCAN+U can choose the wrong magnetic order, or give one to a crystal that really has none."], "caution": "Some of these results are doubtful; see the notes after them.", "values": {"formation_energy_eV_per_atom": -2.453, "energy_above_hull_meV_per_atom": 82, "band_gap_eV": 1.98, "gap_is_direct": true, "least_direct_gap_eV": 1.98, "density_g_per_cm3": 4.09, "volume_Å3_per_atom": 11.33, "magnetic_order": "ferromagnetic", "kind_of_order_is_decided_in_this_method": false, "net_moment_μB_per_formula_unit": 8.0, "dimensions_of_bonding": 3, "is_polar": false, "nearest_neighbours_Å": {"Si–O": 1.61, "Mn–O": 1.88, "Zn–O": 1.97}, "neighbours": {"Zn1": "4 O (2 at 2.02 and 2 at 2.03 Å) [ZnO₄, with angles of 82, 103, 108 and 131°]", "Zn2": "5 O (4 at 1.97 to 2.10 and 1 at 2.62 Å)", "Mn1 and Mn2": "6 O (4 at 1.88 to 2.00 and 2 at 2.26 to 2.36 Å)", "Si1 and Si2": "4 O at 1.61 to 1.65 Å [SiO₄ tetrahedron, angles 100 to 117°]", "O1": "1 Si at 1.62 Å, 1 Mn at 2.00 Å and 1 Zn at 2.02 Å", "O2": "1 Si at 1.65 Å, 2 Zn at 2.03 and 2.10 Å and 1 Mn at 2.36 Å", "O3": "2 Mn at 1.88 and 1.89 Å and 1 Zn at 1.97 Å", "O4": "1 Si at 1.62 Å, 2 Mn at 1.93 and 2.26 Å and 1 Zn at 2.62 Å", "O5 and O7": "2 Si at 1.62 to 1.63 Å (128 to 129° apart)", "O6": "1 Si at 1.61 Å and 2 Zn at 2.00 and 2.08 Å"}, "shortest_distances_of_other_pairs_Å": {"Si–Si": 2.92, "Mn–Mn": 2.94, "Zn–Si": 3.01, "Zn–Mn": 3.02, "Mn–Si": 3.15, "Zn–Zn": 3.15}, "lowest_mixture_of_other_formulas": [{"formula": "SiO2", "space_group": "P3_221", "share_of_atoms": 0.391, "formation_energy_eV_per_atom": -3.12, "structure_is_from": "the Materials Project"}, {"formula": "ZnMn2O4", "space_group": "I4_1/amd", "share_of_atoms": 0.304, "formation_energy_eV_per_atom": -1.969, "structure_is_from": "the Materials Project"}, {"formula": "Zn2SiO4", "space_group": "R-3", "share_of_atoms": 0.304, "formation_energy_eV_per_atom": -2.347, "structure_is_from": "the Materials Project"}], "energy_above_that_mixture_meV_per_atom": 82}, "structure": {"cell": {"a": 16.433, "b": 7.686, "c": 9.837, "beta": 123}, "sites": [["Zn", "4e", 0, 0.3983, 0.25], ["Zn", "8f", 0.1643, 0.1127, 0.393], ["Mn", "4a", 0, 0, 0], ["Mn", "4e", 0, 0.7907, 0.25], ["Si", "8f", 0.1194, 0.3645, 0.1034], ["Si", "8f", 0.1836, 0.276, 0.703], ["O", "8f", 0.0496, 0.4042, 0.9108], ["O", "8f", 0.0678, 0.2428, 0.1745], ["O", "8f", 0.0745, 0.0401, 0.9109], ["O", "8f", 0.1032, 0.1342, 0.675], ["O", "8f", 0.1507, 0.468, 0.7243], ["O", "8f", 0.2039, 0.297, 0.5609], ["O", "8f", 0.2168, 0.2774, 0.1296]], "relaxed_in": "r²SCAN+U (U = 1.7 eV on Mn)", "before_relaxation": {"source": "a calculated one from the Alexandria database", "space_group": "C2/c", "cell": {"a": 16.589, "b": 7.836, "c": 10.012, "beta": 122.91}, "sites": [["Zn", "4e", 0, 0.4027, 0.25], ["Zn", "8f", 0.1629, 0.1178, 0.3918], ["Mn", "4a", 0, 0, 0], ["Mn", "4e", 0, 0.7926, 0.25], ["Si", "8f", 0.1201, 0.364, 0.1027], ["Si", "8f", 0.1829, 0.2772, 0.7006], ["O", "8f", 0.0519, 0.4012, 0.911], ["O", "8f", 0.0674, 0.2451, 0.173], ["O", "8f", 0.0753, 0.0386, 0.911], ["O", "8f", 0.1018, 0.1381, 0.6725], ["O", "8f", 0.1497, 0.4681, 0.7197], ["O", "8f", 0.2042, 0.2974, 0.5607], ["O", "8f", 0.218, 0.2752, 0.1328]]}}, "notes_on_the_results": {"notes": ["Another state ties with parallel spins, which are shown by convention.", "Through its 4 O, Zn1 shares an edge with 1 Mn, and corners with 2 Zn (Zn–O–Zn 99°), 2 Mn and 4 Si. Through its 5 O, Zn2 shares edges with 1 Zn and 2 Mn, and corners with 1 Zn (Zn–O–Zn 99°), 1 Mn and 4 Si. Through its 6 O, Mn1 shares edges with 2 Zn and 2 Mn, and corners with 4 Zn and 4 Si. Through its 6 O, Mn2 shares edges with 3 Zn and 2 Mn, and corners with 4 Si. Through its 4 O, each Si shares corners with 3 Zn, 2 Mn and 2 Si (Si–O–Si 128 to 129°).", "No other structure of this formula was found to lie lower.", "The magnetic order is undecided, since the lowest states are too close to rank with confidence.", "Occupations of the d shells' natural orbitals, out of 1 for each spin, with U = 1.7 eV on Mn: Mn1, majority 1.00 × 2, 0.99, 0.98, 0.44 and minority 0.26, 0.11, 0.10, 0.08, 0.05; Mn2, majority 1.00, 0.99 × 3, 0.47 and minority 0.24, 0.13, 0.09, 0.06, 0.05.", "The electrons with a U may settle in several states, and this is the lowest that a search found in this cell.", "The band gap is direct, at Γ. Both edges of the gap belong to the majority spin. The valence bands are as high at the zone-boundary point k = (0.5, 0.5, 0), to within 0.01 eV. Here k is in the reciprocal axes of the conventional cell."]}, "run_times": {"relaxation_and_ground_state": ["The learned potential PET-OMat, first guess at the structure, which DFT may not use (46 atoms): 13 s on 4 vCPUs (AMD EPYC).", "r²SCAN+U single point, 22 runs (spin-polarised): from 9 s (46 atoms, 16 k-points, light settings) to 3.2 min (92 atoms, 64 k-points) on 16 vCPUs, summing to 12 min.", "r²SCAN+U search for the lowest filling of the orbitals, 2 runs (46 atoms, 9 k-points, spin-polarised, light settings): 96 s to 1.7 min each on 4 vCPUs (Intel Xeon).", "r²SCAN+U relaxation, 2 runs (46 atoms, 24 k-points, spin-polarised): 27 s (7 steps) and 47 s (5 steps) on 16 vCPUs.", "r²SCAN+U single point with band energies, 2 runs (46 atoms, 128 k-points, spin-polarised): 83 s (bands at 19 k-points) and 2.0 min (bands at 67 k-points) on 16 vCPUs.", "Together these used 4.8 vCPU-hours."]}}